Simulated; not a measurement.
{"formula": "TmPtIn", "space_group": "P-62m", "property": "Bader charges", "method": {"name": "r²SCAN, with Bader's analysis of the density", "program": "our DFT code", "known_error": "In our tests on ten compounds of lanthanides with 4f in the core, our DFT code's charge on the lanthanide was 0.03 to 0.08 e higher than VASP's, and no other element's differed by more."}, "notes": ["Sites are numbered by element in the order of the structure's list, and are given only where an element's atoms differ by 0.05 e or more.", "A Bader charge is not an oxidation state: in a salt it's usually smaller, and in an alloy it also counts how the atoms share the space.", "Our own script averages the atoms' charges, and gives any maximum of the density on a bond between two like atoms of a non-metal or metalloid to those atoms.", "Electrons between the atoms, as in an electride, count as an atom's unless the density has a maximum there.", "The values leave out spin–orbit coupling.", "The remaining notes are on the crystal's structure and ground state.", "Tm is calculated as trivalent, with its 4f electrons held in the core, so their moment and levels are left out. Its PAW file is pslibrary's, regenerated with an added f projector that was set by agreement with VASP.", "The ground state's values with spin–orbit coupling are our DFT code's without it, plus the changes that VASP finds in r²SCAN, since our DFT code can't add it with our PAW files that hold 4f electrons in the core."], "caution": "The crystal's structure or ground state is in some doubt; see the notes after the results.", "values": {"mean_charges_e": {"Tm": 1.67, "Pt": -1.79, "In": 0.12}, "charges_of_unlike_sites_e": {"Pt1": -1.61, "Pt2": -1.89}, "mean_basin_volumes_Å3": {"Tm": 15.4, "Pt": 26.9, "In": 20.6}}, "structure": {"cell": {"a": 7.583, "c": 3.786}, "sites": [["Tm", "3f", 0.4051, 0, 0], ["Pt", "1a", 0, 0, 0], ["Pt", "2d", "1/3", "2/3", 0.5], ["In", "3g", 0.7376, 0, 0.5]], "relaxed_in": "r²SCAN", "starting_structure": "a calculated one from the Materials Project"}, "ground_state": {"method": "r²SCAN", "program": "our DFT code", "energy_above_hull_meV_per_atom": 0, "magnetic_order_without_4f_moments": "none"}, "notes_on_the_results": {"notes": ["The remaining notes are on the crystal's structure and ground state.", "Learned potentials relaxed some other structures of this formula and put them higher, and DFT didn't calculate them, so one may still be lower."]}, "run_times": {"this_property": ["Our DFT code, r²SCAN single point with Bader charges (9 atoms, 637 k-points): 32 s on 4 vCPUs (AMD EPYC)."]}}